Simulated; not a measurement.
{"formula": "Mg8RhPd2", "space_group": "Immm", "property": "electric field gradients and quadrupole couplings", "method": {"name": "r²SCAN", "program": "our DFT code", "known_error": "In our tests on 74 crystals, 83 quadrupole couplings of various elements lay typically 10% from the measured ones, and within 25% four times in five, though small ones can be far off."}, "notes": ["The gradients are for atoms at rest. Vzz is the tensor's principal value of largest size. A coupling is the size of eQVzz/h, for the isotope's tabulated quadrupole moment Q (Stone, IAEA, INDC(NDS)-0833, 2021). A site's number counts its element's sites in the structure's order.", "The gradient at Pd is what is left of large parts that cancel. In our repeats of gradients over 0.3 × 10²¹ V/m² that passed our other checks, our DFT code's and VASP's sizes differed by over a quarter at 3 of 36 sites of Pd and 12 of 55 of Pt."], "caution": "Some of these results are doubtful; see the notes after them.", "values": {"sites": {"Mg1": {"Vzz_1e21_V_per_m2": 0.84, "asymmetry": 0.71, "Vzz_axis": "along a", "isotope": "25Mg", "quadrupole_coupling_size_MHz": 4.03, "highest_NQR_line_MHz": 1.12}, "Mg2": {"Vzz_1e21_V_per_m2": 1.63, "asymmetry": 0.37, "Vzz_axis": "along b", "isotope": "25Mg", "quadrupole_coupling_size_MHz": 7.83, "highest_NQR_line_MHz": 2.29}, "Mg3": {"Vzz_1e21_V_per_m2": -1.09, "asymmetry": 0.88, "Vzz_axis": "towards a neighbouring Rh", "isotope": "25Mg", "quadrupole_coupling_size_MHz": 5.23, "highest_NQR_line_MHz": 1.41}, "Rh": {"Vzz_1e21_V_per_m2": -3.63, "asymmetry": 0.29}, "Pd": {"Vzz_1e21_V_per_m2": -1.78, "asymmetry": 0.86, "isotope": "105Pd", "quadrupole_coupling_size_MHz": 28.5, "highest_NQR_line_MHz": 7.71}}}, "structure": {"cell": {"a": 4.391, "b": 7.397, "c": 12.302}, "sites": [["Mg", "4g", 0, 0.3093, 0], ["Mg", "4i", 0, 0, 0.1392], ["Mg", "8l", 0, 0.2196, 0.3449], ["Rh", "2b", 0, 0.5, 0.5], ["Pd", "4j", 0.5, 0, 0.3018]], "relaxed_in": "r²SCAN", "starting_structure": "a calculated one from the Alexandria database"}, "ground_state": {"method": "r²SCAN", "program": "our DFT code", "energy_above_hull_meV_per_atom": 23, "magnetic_order": "none"}, "notes_on_the_results": {"notes": ["At Rh and Pd, a coarser mesh of k-points may change the gradient by up to a quarter, or by 0.04 × 10²¹ V/m² where it is small.", "Where the asymmetry is near 1, Vzz's sign and axis say little."]}, "run_times": {"this_property": ["Our DFT code, r²SCAN single point with electric field gradients (11 atoms, 960 k-points): 12 s on 16 vCPUs (AMD EPYC).", "Our DFT code, r²SCAN single point with electric field gradients (11 atoms, 480 k-points): 22 s on 4 vCPUs (AMD EPYC).", "Together these used 4.7 vCPU-minutes."]}}